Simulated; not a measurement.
{"formula": "KAgF4", "space_group": "I4/mcm", "property": "Seebeck coefficient against doping and temperature", "of": {"carriers": "electrons"}, "method": {"name": "Boltzmann equation at a constant relaxation time, on r²SCAN's bands with spin–orbit coupling", "program": "The DFT code and BoltzTraP2 26.3.1", "known_error": "In our only tests with gaps over 1 eV in r²SCAN, on three oxides and TiCoSb, whose gaps reach 2.2 eV, it fell short of all 14 measured coefficients, typically by a third."}, "notes": ["BoltzTraP2 interpolated the bands from 51 k-points that symmetry leaves distinct, and misses further points near the edges by about 1 meV.", "Each mass is that of one parabolic band with as many electrons and the same conductivity or Seebeck coefficient.", "The values without an axis are for grains of all orientations side by side.", "While one sign of carrier conducts, the coefficient depends on how the relaxation time changes with energy, and not on its length. The second set of values has scattering in proportion to the density of states, which in doped crystals missed measurements by more, nearly always falling short, and sometimes had the wrong sign.", "Doping only moves the Fermi level in the static crystal's bands, which is crude at 10²¹ per cm³. Phonon drag and polarons are left out, and whether the crystal can be so doped or so heated isn't calculated.", "The remaining notes are on the crystal's structure and ground state.", "In our tests on oxides and fluorides of Cu or Ag that is beyond divalent, the gap in r²SCAN was typically 45 to 65% narrower than HSE06's, which may itself be too wide."], "caution": "Some of these results are doubtful; see the notes after them.", "values": {"net_doping_per_cm3": [1e+18, 1e+19, 1e+20, 1e+21], "seebeck_coefficient_microvolt_per_K": {"300 K": [-756, -557, -359, -165], "600 K": [-814, -615, -417, -218], "900 K": [-833, -634, -436, -235]}, "seebeck_coefficient_with_scattering_by_density_of_states_microvolt_per_K": {"300 K": [-704, -506, -308, -116], "600 K": [-778, -580, -381, -183], "900 K": [-808, -610, -412, -211]}, "seebeck_coefficient_by_axis_microvolt_per_K": {"a": {"300 K": [-757, -558, -360, -167], "600 K": [-813, -615, -416, -217], "900 K": [-832, -633, -435, -234]}, "c": {"300 K": [-755, -556, -358, -164], "600 K": [-814, -615, -417, -218], "900 K": [-833, -635, -436, -235]}}, "conductivity_over_relaxation_time_1e18_per_ohm_m_s": {"300 K": [0.0042, 0.042, 0.42, 3.6], "600 K": [0.0021, 0.021, 0.2, 1.9], "900 K": [0.0013, 0.013, 0.13, 1.2]}, "conductivity_over_relaxation_time_by_axis_1e18_per_ohm_m_s": {"a": {"300 K": [0.0022, 0.022, 0.21, 1.9], "600 K": [0.0011, 0.011, 0.11, 0.97], "900 K": [0.00068, 0.0068, 0.068, 0.63]}, "c": {"300 K": [0.0083, 0.083, 0.82, 7.1], "600 K": [0.004, 0.04, 0.4, 3.7], "900 K": [0.0026, 0.026, 0.26, 2.4]}}, "fermi_level_above_the_conduction_band_bottom_eV": {"300 K": [-0.17, -0.11, -0.05, 0.01], "600 K": [-0.41, -0.29, -0.17, -0.05], "900 K": [-0.66, -0.48, -0.3, -0.12]}, "conductivity_mass_in_electron_masses": {"300 K": [6.7, 6.7, 6.8, 7.8], "600 K": [14, 14, 14, 15], "900 K": [21, 21, 22, 23]}, "seebeck_mass_in_electron_masses": {"300 K": [7.6, 7.6, 7.6, 7.0], "600 K": [6.0, 6.0, 5.9, 5.6], "900 K": [4.6, 4.6, 4.6, 4.3]}, "highest_power_factor_over_relaxation_time_1e10_W_per_m_K2_s": {"300 K": 10, "600 K": 8.8, "900 K": 6.7}, "doping_at_that_power_factor_per_cm3": {"300 K": 8e+20, "600 K": 1e+21, "900 K": 1e+21}, "seebeck_coefficient_at_that_power_factor_microvolt_per_K": {"300 K": -187, "600 K": -218, "900 K": -235}, "gap_of_these_bands_eV": 2.18}, "structure": {"cell": {"a": 5.821, "c": 11.643}, "sites": [["K", "4a", 0, 0, 0.25], ["Ag", "4d", 0, 0.5, 0], ["F", "16l", 0.1679, 0.6679, 0.1146]], "relaxed_in": "r²SCAN", "starting_structure": "a measured one from the Crystallography Open Database"}, "ground_state": {"method": "r²SCAN", "program": "dft", "energy_above_hull_meV_per_atom": 0, "magnetic_order": "none"}, "notes_on_the_results": {"notes": ["The electrons are so heavy that they may hop rather than move in bands, which the calculation assumes.", "The bands have a gap of 2.18 eV, against a gap of 2.20 eV without spin–orbit coupling.", "Within 0.3 eV of their bottom, the conduction bands have minima at the zone-boundary point k = (0.5, 0.5, 0) (2 valleys) and at the zone-boundary point k = (0.5, 0, 0.5) (one valley, 0.11 eV higher). Here k is in the reciprocal axes of the conventional cell. Valleys with a barrier of under 15 meV between them count as one.", "The highest power factor is sought among the dopings of 10¹⁷ to 10²¹ per cm³ that give the coefficient the carriers' own sign, and leave the Fermi level within 0.5 eV of the gap. At 600 and 900 K it is still rising at one of those limits."]}, "run_times": {"this_property": ["r²SCAN+SOC single point with band energies, 2 runs (12 atoms, 75 k-points): 9 s (bands at 27 k-points) and 16 s (bands at 64 k-points) on 16 vCPUs (AMD EPYC).", "BoltzTraP2, band interpolation and Boltzmann transport (12 atoms, 13 bands, 51 irreducible k-points): 6 s on 4 vCPUs (Intel Xeon).", "BoltzTraP2, band interpolation and search for valleys (12 atoms, 13 bands, 51 irreducible k-points): 2 s on 4 vCPUs (Intel Xeon).", "Together these used 7.2 vCPU-minutes."]}}